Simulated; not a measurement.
{"material": "amorphous As₂₇Ge₂₁Si₁₈Se₃₄", "family": "selector and phase-change alloys", "design": {"base": "Se", "second": "As", "second_percent": 27, "third": "Si", "third_percent": 18, "fourth": "Ge", "fourth_percent": 21}, "nominal_atomic_percent": {"As": 27.0, "Ge": 21.0, "Se": 34.0, "Si": 18.0}, "method": "One cell of this glass, which learned potentials quenched from the melt and DFT then relaxed. One cell's values scatter about the glass's. The melts were cooled under a load, which was chosen to bring six trial glasses near their measured densities. So fast a quench leaves more disorder than a real glass has, and the composition may really crystallise or unmix. VASP then calculated the cells in r²SCAN+rVV10 at one k-point, without spin. A cell counts as relaxed if no force is over 0.15 eV/Å. A learned potential proposes how the ions follow a strain or a field, and directions in which it slides are pinned. That can leave one cell's modulus a fifth too high. The moduli are Voigt's averages, an upper bound. Neighbours are counted within 0.4 Å of the sum of their covalent radii but not across four-membered rings, and their means are over the atoms. The mean bond length averages each kind of bond's median. The formation energy is from the elements' crystals and molecules, whose runs had their own cutoff and k-meshes, with no correction. The electrons' responses are plain r²SCAN's. The spectrum is of independent electrons on a finer mesh, with the empty bands raised by HSE06's shift. Tauc's line is fitted where α is 100,000 to 400,000 per cm. The index is at 1550 nm, from that spectrum alone. The index leaves out the defects' absorption, below the Tauc gap or under 0.25 eV in r²SCAN. A nearly gapless cell's index can be a fifth from the others'.", "check_against_measurements": {"summary": "Against measurements on chalcogenide films and glasses, this method's mean error, and its root-mean-square error in a change, were: density 3% low and 4% (32 cases, and 1 with no value); Young's modulus 14% low and 20% (32 cases); index 7% high and 11% (18 cases); dielectric constant κ 4% high and 24% (8 cases, and 2 with no value); Tauc gap 22% low and 29% (27 cases). Over amorphous materials of all sorts, they were 1% high and 2% for 50 bond lengths, and 1% high and 13% for 53 coordination numbers. Between like materials the Tauc gap did no better than predicting no change. There were too few cases to judge dielectric constant κ. No formation energy or thermal conductivity was compared.", "properties": {"density": {"bar": "met", "least_change_taken_as_resolved": "10%"}, "Young's modulus": {"bar": "missed, with an error in a change of 20%, against a bar of 13% and 44% for predicting no change", "least_change_taken_as_resolved": "22%"}, "refractive index": {"bar": "missed, with an error in a change of 11%, against a bar of 3.5% and 22% for predicting no change", "least_change_taken_as_resolved": "13%"}, "mean bond length": {"bar": "missed, with an error in a change of 2.7% among films, against a bar of 2% and 22% for predicting no change", "least_change_taken_as_resolved": "4%"}, "mean coordination number": {"bar": "missed, with an error in a change of 13% (15% among films), against a bar of 10% and 69% for predicting no change", "least_change_taken_as_resolved": "17%"}}, "failed": {"Tauc gap, between like materials": "an error in a change of 29%, against a bar of 9% and 24% for predicting no change"}}, "atoms_in_the_cell": {"As": 26, "Ge": 20, "Se": 33, "Si": 17}, "density_g_per_cm3": 4.318, "youngs_modulus_gpa": 39.944, "mean_coordination": 3.062, "mean_bond_length_angstrom": 2.412, "formation_energy_ev_per_atom": -0.104, "static_dielectric_constant": 15.206, "refractive_index": 3.458, "tauc_gap_ev": 0.858, "bulk_modulus_gpa": 25.587, "shear_modulus_gpa": 16.109, "electronic_dielectric_constant": 10.108, "hse06_gap_between_levels_at_gamma_ev": 0.932, "failures": [], "structure_from_the_learned_potential": {"cubic_cell_side_angstrom": 13.549, "positions_angstrom": {"As": [[2.724, 6.441, 11.738], [0.689, 7.78, 5.371], [6.284, 0.295, 4.754], [8.797, 4.494, 10.244], [9.044, 10.178, 1.329], [7.7, 6.972, 2.656], [11.892, 5.252, 7.631], [8.697, 2.348, 7.247], [8.583, 7.287, 13.078], [6.534, 2.47, 3.666], [0.514, 11.151, 0.203], [11.319, 4.391, 13.275], [2.783, 13.544, 7.166], [5.132, 6.917, 7.838], [3.88, 5.306, 2.008], [4.387, 5.716, 4.418], [12.746, 11.127, 2.265], [1.452, 3.579, 13.415], [8.719, 11.443, 6.366], [6.846, 5.918, 4.716], [6.107, 7.08, 12.602], [12.381, 5.708, 11.441], [5.33, 9.538, 1.817], [7.276, 10.833, 11.852], [1.734, 9.654, 6.763], [1.227, 7.454, 13.391]], "Ge": [[8.491, 6.839, 9.627], [6.72, 10.478, 9.479], [5.459, 7.098, 1.391], [11.42, 12.875, 7.595], [11.154, 11.234, 5.67], [5.918, 12.861, 12.544], [9.158, 10.373, 8.617], [2.315, 9.522, 0.656], [3.268, 8.477, 8.283], [13.444, 1.697, 12.573], [0.642, 5.72, 8.423], [1.644, 7.53, 9.854], [1.976, 13.138, 0.897], [8.099, 3.637, 5.157], [6.941, 7.741, 6.366], [2.033, 0.491, 4.877], [4.985, 0.885, 6.758], [7.147, 9.946, 5.231], [0.215, 11.471, 4.574], [11.097, 1.782, 7.604]], "Se": [[10.049, 0.026, 3.254], [4.691, 1.851, 0.627], [4.84, 10.625, 5.033], [0.299, 9.393, 10.431], [9.005, 6.981, 7.304], [2.683, 2.541, 3.83], [11.373, 2.163, 9.966], [9.884, 12.506, 9.455], [1.954, 8.438, 3.35], [13.23, 0.34, 4.961], [6.401, 13.476, 8.398], [1.917, 5.962, 6.387], [10.43, 13.109, 13.371], [1.546, 3.746, 9.42], [10.138, 4.195, 3.992], [13.462, 1.09, 1.563], [13.545, 12.515, 8.689], [10.758, 8.138, 4.169], [7.568, 0.994, 11.699], [6.751, 12.902, 1.441], [11.674, 9.408, 7.391], [13.494, 5.346, 2.773], [12.658, 3.236, 6.568], [4.025, 10.701, 8.993], [6.251, 7.901, 9.734], [4.729, 3.317, 11.052], [3.647, 10.159, 12.252], [2.426, 12.13, 3.51], [9.62, 8.275, 11.11], [7.504, 3.98, 0.36], [2.058, 0.491, 11.751], [4.781, 3.243, 7.055], [11.875, 8.12, 0.524]], "Si": [[10.012, 6.238, 3.028], [7.476, 9.375, 2.87], [4.604, 3.38, 4.79], [6.238, 2.536, 12.61], [3.547, 11.307, 6.795], [11.2, 4.416, 9.807], [8.939, 12.522, 1.497], [11.704, 13.183, 1.702], [7.828, 0.195, 6.599], [13.533, 10.288, 8.355], [3.209, 2.34, 12.492], [1.077, 4.734, 11.445], [11.06, 9.389, 2.232], [11.707, 6.024, 1.418], [5.71, 9.449, 12.95], [1.777, 6.556, 1.972], [9.079, 5.0, 12.576]]}}, "structure_relaxed_by_dft": {"cubic_cell_side_angstrom": 13.56, "positions_angstrom": {"As": [[2.728, 6.346, 11.678], [0.63, 7.688, 5.243], [6.322, 0.373, 4.825], [8.804, 4.49, 10.24], [9.071, 10.325, 1.26], [7.72, 7.139, 2.542], [11.847, 5.228, 7.656], [8.789, 2.029, 7.446], [8.597, 7.335, 13.038], [6.746, 2.632, 4.02], [0.539, 11.139, 0.172], [11.332, 4.409, 13.3], [2.759, 13.504, 7.11], [5.147, 6.896, 7.684], [3.902, 5.347, 1.991], [4.364, 5.779, 4.406], [12.779, 11.137, 2.235], [1.383, 3.507, 13.385], [8.741, 11.344, 6.408], [6.844, 5.918, 4.499], [6.128, 7.133, 12.578], [12.387, 5.709, 11.461], [5.332, 9.676, 1.746], [7.265, 10.884, 11.795], [1.655, 9.667, 6.608], [1.169, 7.356, 13.302]], "Ge": [[8.458, 6.835, 9.554], [6.62, 10.462, 9.439], [5.465, 7.192, 1.354], [11.465, 12.822, 7.764], [11.215, 11.262, 5.778], [5.914, 12.95, 12.526], [9.116, 10.284, 8.667], [2.316, 9.427, 0.62], [3.183, 8.367, 8.069], [0.015, 1.513, 12.52], [0.612, 5.637, 8.399], [1.676, 7.425, 9.782], [2.016, 13.086, 0.946], [8.043, 3.876, 5.879], [6.923, 7.723, 6.177], [2.062, 0.517, 4.843], [4.965, 0.852, 6.81], [7.175, 9.955, 5.154], [0.224, 11.447, 4.564], [11.154, 1.692, 7.753]], "Se": [[10.105, 0.066, 3.295], [4.718, 1.904, 0.653], [4.87, 10.705, 4.992], [0.36, 9.298, 10.402], [8.994, 7.137, 7.242], [2.705, 2.595, 3.872], [11.482, 2.158, 10.1], [9.854, 12.421, 9.539], [1.996, 8.48, 3.255], [13.27, 0.296, 4.996], [6.319, 13.308, 8.45], [1.874, 5.943, 6.338], [10.474, 13.287, 13.416], [1.496, 3.647, 9.413], [10.044, 4.412, 4.241], [0.013, 1.063, 1.579], [13.552, 12.437, 8.906], [10.714, 8.295, 4.147], [7.605, 1.07, 11.71], [6.77, 12.985, 1.471], [11.65, 9.415, 7.501], [13.495, 5.442, 2.838], [12.578, 3.199, 6.587], [3.932, 10.59, 8.932], [6.161, 7.776, 9.663], [4.766, 3.427, 11.107], [3.653, 10.076, 12.204], [2.443, 12.186, 3.425], [9.59, 8.291, 11.045], [7.559, 4.023, 0.405], [2.226, 0.522, 11.633], [4.603, 3.199, 7.147], [11.881, 8.145, 0.518]], "Si": [[9.996, 6.3, 3.092], [7.481, 9.505, 2.749], [4.655, 3.414, 4.862], [6.275, 2.597, 12.656], [3.523, 11.268, 6.751], [11.211, 4.393, 9.852], [8.965, 12.654, 1.512], [11.759, 13.228, 1.739], [7.831, 0.025, 6.696], [0.025, 10.247, 8.368], [3.253, 2.375, 12.503], [1.039, 4.68, 11.416], [11.041, 9.467, 2.182], [11.697, 6.065, 1.459], [5.745, 9.5, 12.922], [1.777, 6.586, 1.906], [9.092, 5.036, 12.576]]}}, "run_times": ["melt and quench on a learned NEP in LAMMPS, and an anneal on PET-MAD-S 1.6, 6 runs (96 to 101 atoms): 1,351 to 1,449 s each on 4 vCPUs (AMD EPYC).", "r²SCAN+rVV10 relaxation in VASP, 6 runs (96 to 101 atoms): 312 to 866 s each on 16 vCPUs (AMD EPYC, Intel Xeon).", "r²SCAN response to a field in VASP, 3 runs (96 to 99 atoms): 1,369 to 2,503 s each on 16 vCPUs (AMD EPYC, Intel Xeon).", "r²SCAN+rVV10 force constants in VASP, 3 runs (96 to 99 atoms): 321 to 410 s each on 16 vCPUs (Intel Xeon).", "r²SCAN+rVV10 elastic constants in VASP, 6 runs (96 to 101 atoms): 550 to 1,162 s each on 16 vCPUs (AMD EPYC, Intel Xeon).", "HSE06 levels in VASP, 4 runs (96 to 101 atoms): 120 to 299 s each on 16 vCPUs (AMD EPYC, Intel Xeon).", "r²SCAN optical spectrum in VASP, 4 runs (96 to 101 atoms): 361 to 747 s each on 16 vCPUs (AMD EPYC, Intel Xeon).", "r²SCAN response to a field in VASP, with no result: 118 s on 16 vCPUs (AMD EPYC)."]}